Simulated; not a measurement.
{"formula": "CaMgOS", "space_group": "Pca2_1", "property": "spin–orbit splittings at the band edges", "method": {"name": "r²SCAN with spin–orbit coupling", "program": "dft", "known_error": "In our tests on 11 semiconductors with no atom heavier than tellurium, r²SCAN's split-off energies were typically 5% under the measured ones (in Carrier and Wei, arXiv:cond-mat/0403409), while its gaps are usually too narrow, and its spin splittings have had only one test against measurement (Sakano et al., arXiv:1205.3005)."}, "notes": ["The bands, and so the gap, were made self-consistent with spin–orbit coupling, with no atom moved.", "Coordinates of k are in the reciprocal axes of the conventional cell.", "The remaining notes are on the crystal's structure and ground state.", "The gap in r²SCAN is typically 20 to 30% too narrow, by our tests."], "values": {"r²SCAN_gap_without_the_coupling_eV": 3.45, "r²SCAN_gap_with_the_coupling_eV": 3.43, "valence_top_at": "Γ", "conduction_bottom_at": "zone-boundary point k = (0, 0.5, 0)", "valence_spin_splitting_meV": 0, "valence_spin_splitting_coefficient_α_eV_Å": 0.09, "conduction_spin_splitting_meV": 0, "conduction_spin_splitting_coefficient_α_eV_Å": "under 0.05"}, "structure": {"cell": {"a": 5.846, "b": 8.811, "c": 5.599}, "sites": [["Ca", "4a", 0.0004, 0.1668, 0], ["Mg", "4a", 0.1056, 0.5715, 0.0943], ["O", "4a", 0.0899, 0.5799, 0.4477], ["S", "4a", 0.0087, 0.1601, 0.4996]], "relaxed_in": "r²SCAN", "starting_structure": "a calculated one from the Open Quantum Materials Database"}, "ground_state": {"method": "r²SCAN", "program": "dft", "energy_above_hull_meV_per_atom": 128, "magnetic_order": "none"}, "notes_on_the_results": {"notes": ["Without the coupling, neither edge is a threefold level that lies clear of the other bands, so no split-off energy is given.", "Spins at the valence edge: the band's two branches lie within 1 meV of each other. Near Γ they part by 2αk, with a linear coefficient α of 0.09 eV Å along [1 0 0] and next to nothing across it. The spins keep mostly to one axis, along [0 1 0]. Their component along it makes up 100% of their squared length, with each direction of k weighted by its splitting squared. Rashba's pattern makes up 50% of the spins' squared length, with the same weights.", "Spins at the conduction edge: the band's two branches lie within 1 meV of each other. Near the zone-boundary point k = (0, 0.5, 0) they have no splitting that is linear in k, or one with a coefficient under 0.05 eV Å."]}, "run_times": {"this_property": ["r²SCAN+SOC single point with band energies (16 atoms, 36 k-points, with a search for the band edges over many further k-points): 53 s on 16 vCPUs (AMD EPYC)."]}}